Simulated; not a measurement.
{"formula": "ZnSiAs2", "space_group": "I-42d", "property": "Seebeck coefficient against doping and temperature", "of": {"carriers": "electrons"}, "method": {"name": "Boltzmann equation at a constant relaxation time, on HSE06's bands with spin–orbit coupling, as our own script fitted them to its levels and r²SCAN's", "program": "The DFT code and BoltzTraP2 26.3.1", "known_error": "In our only tests with gaps over 1 eV in r²SCAN, on three oxides and TiCoSb, whose gaps reach 2.2 eV, it fell short of all 14 measured coefficients, typically by a third."}, "notes": ["BoltzTraP2 interpolated the bands from 304 k-points that symmetry leaves distinct, and misses further points near the edges by about 1 meV.", "Each mass is that of one parabolic band with as many electrons and the same conductivity or Seebeck coefficient.", "The values without an axis are for grains of all orientations side by side.", "While one sign of carrier conducts, the coefficient depends on how the relaxation time changes with energy, and not on its length. The second set of values has scattering in proportion to the density of states, which in doped crystals missed measurements by more, nearly always falling short, and sometimes had the wrong sign.", "Doping only moves the Fermi level in the static crystal's bands, which is crude at 10²¹ per cm³. Phonon drag and polarons are left out, and whether the crystal can be so doped or so heated isn't calculated.", "The remaining notes are on the crystal's structure and ground state.", "The gap in r²SCAN is typically 20 to 30% too narrow, by our tests."], "caution": "Some of these results are doubtful; see the notes after them.", "structure": {"cell": {"a": 5.606, "c": 10.926}, "sites": [["Zn", "4a", 0, 0, 0], ["Si", "4b", 0, 0, 0.5], ["As", "8d", 0.2628, 0.25, 0.125]], "relaxed_in": "r²SCAN", "starting_structure": "a calculated one from the Materials Project"}, "values": {"net_doping_per_cm3": [1e+18, 1e+19, 1e+20, 1e+21], "seebeck_coefficient_microvolt_per_K": {"300 K": [-468, -280, -122, -47], "600 K": [-586, -390, -207, -89], "900 K": [-659, -461, -272, -126]}, "seebeck_coefficient_with_scattering_by_density_of_states_microvolt_per_K": {"300 K": [-353, -175, -71, -17], "600 K": [-487, -294, -131, -34], "900 K": [-561, -364, -182, -55]}, "seebeck_coefficient_by_axis_microvolt_per_K": {"a": {"300 K": [-453, -266, -115, -48], "600 K": [-576, -380, -200, -92], "900 K": [-653, -456, -268, -128]}, "c": {"300 K": [-521, -324, -138, -44], "600 K": [-612, -414, -222, -85], "900 K": [-671, -473, -280, -120]}}, "conductivity_over_relaxation_time_1e18_per_ohm_m_s": {"300 K": [0.083, 0.83, 8.1, 68], "600 K": [0.078, 0.78, 7.6, 68], "900 K": [0.074, 0.73, 7.2, 66]}, "conductivity_over_relaxation_time_by_axis_1e18_per_ohm_m_s": {"a": {"300 K": [0.097, 0.95, 8.5, 66], "600 K": [0.083, 0.82, 7.7, 66], "900 K": [0.075, 0.75, 7.2, 65]}, "c": {"300 K": [0.054, 0.58, 7.3, 73], "600 K": [0.069, 0.69, 7.3, 71], "900 K": [0.071, 0.71, 7.2, 68]}}, "undoped_seebeck_coefficient_microvolt_per_K": {"900 K": -152}, "undoped_seebeck_coefficient_with_scattering_by_density_of_states_microvolt_per_K": {"900 K": 114}, "undoped_seebeck_coefficient_by_axis_microvolt_per_K": {"a": {"900 K": -178}, "c": {"900 K": -98}}, "undoped_conductivity_over_relaxation_time_1e18_per_ohm_m_s": {"900 K": 0.00019}, "undoped_conductivity_over_relaxation_time_by_axis_1e18_per_ohm_m_s": {"a": {"900 K": 0.00019}, "c": {"900 K": 0.00019}}, "undoped_carriers_of_each_sign_per_cm3": {"900 K": 1400000000000000.0}, "fermi_level_above_the_conduction_band_bottom_eV": {"300 K": [-0.06, 0.0, 0.1, 0.32], "600 K": [-0.2, -0.08, 0.06, 0.31], "900 K": [-0.36, -0.18, 0.01, 0.29]}, "conductivity_mass_in_electron_masses": {"300 K": [0.34, 0.34, 0.35, 0.41], "600 K": [0.36, 0.36, 0.37, 0.42], "900 K": [0.38, 0.38, 0.39, 0.43]}, "seebeck_mass_in_electron_masses": {"300 K": [0.82, 0.87, 0.99, 1.6], "600 K": [1.0, 1.0, 1.1, 1.6], "900 K": [1.2, 1.2, 1.3, 1.6]}, "highest_power_factor_over_relaxation_time_1e10_W_per_m_K2_s": {"300 K": 15, "600 K": 54, "900 K": 100}, "doping_at_that_power_factor_per_cm3": {"300 K": 1e+21, "600 K": 1e+21, "900 K": 1e+21}, "seebeck_coefficient_at_that_power_factor_microvolt_per_K": {"300 K": -47, "600 K": -89, "900 K": -126}, "with_a_coefficient_of_at_least_100_microvolt_per_K": {"highest_power_factor_over_relaxation_time_1e10_W_per_m_K2_s": {"300 K": 12, "600 K": 51}, "doping_at_that_power_factor_per_cm3": {"300 K": 9e+19, "600 K": 7e+20}, "seebeck_coefficient_at_that_power_factor_microvolt_per_K": {"300 K": -127, "600 K": -100}}, "gap_of_these_bands_eV": 1.7}, "ground_state": {"method": "r²SCAN", "program": "dft", "energy_above_hull_meV_per_atom": 0, "magnetic_order": "none"}, "notes_on_the_results": {"notes": ["The bands are r²SCAN's, corrected by a fit to HSE06's own levels at 42 k-points. Near the edges the fit misses a point that is left out of it by about 3 meV, on average.", "The bands have a gap of 1.70 eV, against a gap of 1.37 eV in r²SCAN with spin–orbit coupling.", "Within 0.3 eV of their bottom, the conduction bands have minima at Γ (one valley), at a point near k = (0.15, 0, 0.99) (4 valleys, 0.04 eV higher), at the zone-boundary point k = (0.5, 0.5, 0) (2 valleys, 0.23 eV higher) and at the zone-boundary point k = (0.5, 0.5, 0) (2 valleys, 0.25 eV higher). Here k is in the reciprocal axes of the conventional cell. Valleys with a barrier of under 15 meV between them count as one.", "The undoped values hang on the gap, and the coefficient above all on the assumption that electrons and holes have the same relaxation time. At 900 K the two sets disagree even in its sign, so the bands alone don't settle it. At 900 K they hold only for a perfect crystal, since a real one's defects can outnumber so few carriers. At 900 K the coefficient can be tens of μV/K off, since the sums count no state over 18 kT from the Fermi level. At 300 and 600 K the gap is too wide for the sums to give them.", "The highest power factor is sought among the dopings of 10¹⁷ to 10²¹ per cm³ that give the coefficient the carriers' own sign, and leave the Fermi level within 0.5 eV of the gap. At 300, 600 and 900 K it is still rising at one of those limits. At 300 and 600 K its coefficient is under 100 μV/K in size, so the carriers' own conduction of heat would leave a poor thermoelectric."]}, "run_times": {"this_property": ["r²SCAN+SOC single point with band energies, 5 runs (8 atoms, 75 k-points): from 12 s (bands at 30 k-points) to 34 s (bands at 124 k-points) on 16 vCPUs (AMD EPYC), summing to 1.9 min.", "r²SCAN+SOC single point with band energies (8 atoms, 75 k-points, bands at 6 k-points): 31 s on 4 vCPUs (AMD EPYC).", "Gaussian-process model of a hybrid's correction to the bands, 3 runs: 1 to 2 s each on 4 vCPUs (Intel Xeon), summing to 5 s.", "HSE06+SOC single point with band energies, 2 runs (8 atoms, 3×3×3 k-mesh, light settings): 4.1 min (bands at 16 k-points) and 19 min (bands at 20 k-points) on 16 vCPUs.", "BoltzTraP2, band interpolation and Boltzmann transport (8 atoms, 16 bands, 304 irreducible k-points): 14 s on 4 vCPUs (Intel Xeon).", "BoltzTraP2, band interpolation and search for valleys (8 atoms, 16 bands, 304 irreducible k-points): 15 s on 4 vCPUs (Intel Xeon).", "Together these used 6.7 vCPU-hours."]}}